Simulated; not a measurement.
{"formula": "Sc2Ir2Ga3", "space_group": "C2/m", "property": "Mössbauer parameters", "of": {"nucleus": "193Ir"}, "method": {"name": "r²SCAN", "program": "dft", "known_error": "These runs use's own PAW data, which differ from the ground state's."}, "notes": ["Spin–orbit coupling is left out, which can move the gradients at and beside Ir. In our tests it moved some heavy elements' by next to nothing, and Bi's in Bi₂Se₃ by over half.", "Where the asymmetry is near 1, the signs and Vzz's axis say little."], "values": {"sites": {"Ir": {"isomer_shift_mm_per_s": 0.79, "quadrupole_splitting_mm_per_s": 2.54, "Vzz_1e21_V_per_m2": 14.9, "asymmetry": 0.82, "Vzz_axis": "at 89° to its shortest bond (to Ga)"}}}, "structure": {"cell": {"a": 9.414, "b": 4.106, "c": 6.583, "beta": 111.03}, "sites": [["Sc", "4i", 0.3452, 0, 0.2189], ["Ir", "4i", 0.3611, 0, 0.7999], ["Ga", "2a", 0, 0, 0], ["Ga", "4i", 0.1269, 0, 0.4512]], "relaxed_in": "r²SCAN", "starting_structure": "a calculated one from the Alexandria database"}, "ground_state": {"method": "r²SCAN", "program": "dft", "energy_above_hull_meV_per_atom": 35, "magnetic_order": "none"}, "notes_on_the_results": {"notes": ["The parameters are for atoms at rest. Velocities are for the γ ray of 73 keV. The splitting has the sign of eQVzz, for the ground level's tabulated quadrupole moment Q of +751 mb (Stone, IAEA, INDC(NDS)-0833, 2021).", "By Löwdin's projections in the DFT code, Ir's d orbitals hold 8.13 electrons, and dxy + dx²−y² − (dxz + dyz)/2 − dz² is −0.09, with z along the axis of Vzz. These counts move charge from anions to cations, so they compare only between sites with like neighbours, and to about 0.03 electron. A positive imbalance makes Vzz more positive, but uneven p orbitals, which aren't counted, often outweigh it.", "The isomer shift is against Ir metal, from the density at the nucleus by a straight line that is fitted to the measured shifts of 7 sites. So few sites make the known error itself unsure, and five of them are complex ions, which we calculated in salts of our own choice."]}, "run_times": {"this_property": ["r²SCAN single point with electric field gradients (7 atoms, 3,520 k-points): 68 s on 16 vCPUs (Intel Xeon).", "r²SCAN single point with electric field gradients on a coarser k-mesh as a check (7 atoms, 1,764 k-points): 84 s on 4 vCPUs (Intel Xeon).", "r²SCAN single point (7 atoms, 800 k-points): 14 s on 16 vCPUs (AMD EPYC).", "Together these used 27 vCPU-minutes."]}}